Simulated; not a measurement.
{"material": "Im-3m Ra(100) on I4/mmm ZrAl₃(001)", "family": "joints between two conductors", "design": {"substrate": "ZrAl3", "film": "Ra", "fit": 1}, "method": "One abrupt interface between two stoichiometric slabs in vacuum, at 0 K, with the film strained to the substrate. Indices are on the axes of each space group's standard setting. Each crystal was relaxed beforehand in r²SCAN+rVV10 in VASP. The learned potential PET-MAD ranked its faces and endings, and with D3 chose the arrangement, and but for magnetic metals and some other magnets set the film's thinning and inner displacements and each slab's far face, which DFT holds as they are. r²SCAN+rVV10 in our DFT code (PAW, 480 eV, dipole correction) relaxed up to 6 Å on each side of the interface, and the same atoms of each slab alone, for up to three pairs of endings. The values are those of the pair with the highest work of separation less the cost of its two cuts, which is the potential's less what the bare slabs gain in DFT.", "check_against_measurements": {"summary": "The works were compared with published values for 30 pairs. The 6 pairs of solid elements, whose values rest on estimated surface energies, were 0.27 J/m² off (root mean square), but the 24 of a metal on a carbide, nitride or boride, mostly measured as liquid drops and then raised by 28% (the median by which the solid metals' calculated surface energies exceed their liquids' measured surface tensions), were 1.3 J/m² too high on average, and their differences hardly beat predicting none (1.15 against 1.26 J/m²). The work functions of 41 faces, nearly all of elements, were 0.31 eV off, and 0.11 eV too low on average. Works between other compounds, and the distance, are unchecked. About a fifth of the library was added after this comparison: most of its magnets, ordered alloys and semimetals, every crystal of over 24 atoms, and those with Pr, Nd or a noble gas.", "properties": {"work of separation": {"bar": "missed, with an error in a change of 1.18 J/m², against a bar of 0.45 and 1.44 for predicting no change", "least_change_taken_as_resolved": "1.45 J/m²"}, "contact potential": {"bar": "missed, with an error in a change of 0.41 eV, against a bar of 0.30 and 0.82 for predicting no change", "least_change_taken_as_resolved": "0.45 eV"}}}, "warnings": ["Nothing tests how far the two crystals would react in time, or whether this interface could be grown. Other faces, endings or oxygen contents can give very different values."], "substrate": {"formula": "ZrAl3", "space_group": "I4/mmm", "lattice_lengths_A": [3.994, 3.994, 17.179], "face": "(001)", "cells_in_the_ending": 1, "outer_planes_before_relaxing": "Al₂, ZrAl at 2.2 Å", "on_the_relaxed_bare_face": "each element's outermost atom lies at a depth of 0.0 Å for Al and 2.1 Å for Zr", "bare_work_function_eV": 4.23}, "film": {"formula": "Ra", "space_group": "Im-3m", "lattice_lengths_A": [5.197, 5.197, 5.197], "face": "(100)", "cells_in_the_ending": 1, "outer_planes_before_relaxing": "Ra, Ra at 2.6 Å", "note": "The lattice lengths are the unstrained crystal's, and the bare levels the strained film's.", "bare_work_function_eV": 2.27}, "fit": "5 cells of Ra(100) on 8 of ZrAl₃(001), with [012] along [1-10], in 127.6 Å² and 153 atoms; the film is strained by −2.8% and −2.8% in the plane and +2.2% along its normal", "values": {"work_of_separation_J_per_m2": 1.1, "shortest_distance_across_A": 3.25, "contact_potential_eV": -1.96}, "standard_errors": {}, "definitions": {"work_of_separation_J_per_m2": "The energy to part the interface into two relaxed slabs, with the film still strained.", "shortest_distance_across_A": "The shortest distance between an atom of the substrate and one of the film.", "contact_potential_eV": "The film's work function less the substrate's, on the bare faces that join."}, "search": ["the learned potential PET-MAD, with D3's dispersion, relaxed 32 placings of 2 pairs of endings, and has a work of separation of 1.26 J/m² for this one", "ZrAl₃ ends, before relaxing and in one cell of its face, in Al₂, ZrAl at 2.2 Å"], "other_endings": ["in the same DFT with ZrAl₃ ending in ZrAl, Al₂ at 2.2 Å, which ranks 0.15 J/m² behind: contact potential −1.99 eV and work of separation 0.98 J/m², with a bare work function of 4.26 eV for ZrAl₃ and Ra–Zr nearest across (its joined cell's furthest atom, of Ra, moved 0.36 Å)"], "bonding": "shortest distance across 3.25 Å (Ra–Al, the film's atom first); contacts within 1.17 times their covalent radii and 0.7 Å of both atoms' shortest: Ra–Al 12.5 per nm² at 3.25–3.96 Å", "structure": {"cell_A": [[7.988, 7.988, 0.0], [-7.988, 7.988, 0.0], [0.0, 0.0, 43.2]], "symbols": "Al Zr Al Al Zr Al Al Al Al Zr Al Al Zr Al Al Al Al Zr Al Al Zr Al Al Al Al Zr Al Al Zr Al Al Al Al Zr Al Al Zr Al Al Al Al Zr Al Al Zr Al Al Al Al Zr Al Al Zr Al Al Al Al Zr Al Al Zr Al Al Al Al Zr Al Al Zr Al Al Al Al Zr Al Al Zr Al Al Al Al Zr Al Al Zr Al Al Al Al Zr Al Al Zr Al Al Al Al Zr Al Al Zr Al Al Al Al Zr Al Al Zr Al Al Al Al Zr Al Al Zr Al Al Al Al Zr Al Al Zr Al Al Al Ra Ra Ra Ra Ra Ra Ra Ra Ra Ra Ra Ra Ra Ra Ra Ra Ra Ra Ra Ra Ra Ra Ra Ra Ra", "substrate_atoms": 128, "positions_from_the_learned_potential_A": [[-2.0, 5.99, 7.0], [-0.0, 7.99, 7.17], [-2.0, 7.99, 9.13], [0.0, 5.99, 9.13], [0.0, 7.99, 11.14], [-1.99, 5.99, 11.31], [-2.0, 7.99, 13.4], [-0.0, 5.99, 13.4], [-3.99, 3.99, 15.54], [-2.0, 5.99, 15.65], [0.0, 5.99, 17.67], [-2.0, 7.99, 17.67], [-1.99, 5.99, 19.7], [-0.01, 7.99, 19.79], [-0.01, 5.91, 21.92], [-1.92, 7.98, 21.93], [-2.0, 9.99, 7.0], [-0.0, 11.98, 7.17], [-2.0, 11.98, 9.13], [0.0, 9.98, 9.13], [0.0, 11.98, 11.14], [-1.99, 9.98, 11.31], [-2.0, 11.98, 13.4], [-0.0, 9.98, 13.4], [-3.99, 7.99, 15.54], [-2.0, 9.98, 15.65], [-0.01, 9.99, 17.66], [-2.0, 11.99, 17.68], [-2.0, 9.98, 19.69], [-0.01, 11.97, 19.82], [0.03, 9.98, 22.02], [-2.01, 11.91, 21.96], [1.99, 2.0, 7.0], [-4.0, 11.98, 7.17], [2.0, 3.99, 9.13], [-3.99, 9.98, 9.13], [-3.99, 11.98, 11.14], [-5.99, 9.98, 11.31], [2.0, 3.99, 13.4], [-3.99, 9.98, 13.4], [0.0, 0.0, 15.54], [2.0, 2.0, 15.65], [-3.99, 9.99, 17.66], [2.0, 4.0, 17.66], [-5.99, 9.98, 19.66], [3.99, 4.01, 19.83], [-4.02, 9.98, 21.78], [2.0, 3.97, 22.03], [1.99, 5.99, 7.0], [3.99, 7.99, 7.17], [2.0, 7.99, 9.13], [3.99, 5.99, 9.13], [4.0, 7.99, 11.14], [2.0, 5.99, 11.31], [2.0, 7.99, 13.4], [3.99, 5.99, 13.4], [0.0, 3.99, 15.54], [2.0, 5.99, 15.65], [4.01, 5.99, 17.69], [2.0, 7.98, 17.66], [2.0, 5.99, 19.7], [4.01, 8.0, 19.83], [3.93, 6.01, 21.98], [1.98, 8.02, 21.77], [1.99, 9.99, 7.0], [3.99, 11.98, 7.17], [2.0, 11.98, 9.13], [3.99, 9.98, 9.13], [-3.99, 3.99, 11.14], [2.0, 9.98, 11.31], [2.0, 11.98, 13.4], [3.99, 9.98, 13.4], [0.0, 7.99, 15.54], [2.0, 9.98, 15.65], [4.01, 9.98, 17.66], [1.99, 11.98, 17.66], [2.0, 9.98, 19.66], [-3.98, 3.99, 19.8], [3.96, 9.99, 22.02], [2.01, 11.95, 21.77], [1.99, 13.98, 7.0], [-4.0, 7.99, 7.17], [-5.99, 7.99, 9.13], [-3.99, 5.99, 9.13], [-3.99, 7.99, 11.14], [-5.99, 5.99, 11.31], [-5.99, 7.99, 13.4], [-3.99, 5.99, 13.4], [0.0, 11.98, 15.54], [2.0, 13.98, 15.65], [-3.99, 5.98, 17.67], [-5.99, 7.98, 17.66], [-5.99, 5.99, 19.7], [-4.0, 7.98, 19.8], [-3.98, 6.06, 21.94], [-5.98, 8.02, 22.02], [5.99, 5.99, 7.0], [-0.0, 15.97, 7.17], [5.99, 7.99, 9.13], [0.0, 13.98, 9.13], [-7.98, 7.99, 11.14], [-1.99, 13.98, 11.31], [5.99, 7.99, 13.4], [-0.0, 13.98, 13.4], [3.99, 3.99, 15.54], [5.99, 5.99, 15.65], [-0.01, 13.97, 17.69], [6.0, 7.98, 17.69], [-1.99, 13.98, 19.79], [-7.97, 7.98, 19.83], [0.07, 13.96, 21.97], [6.01, 8.05, 21.99], [5.99, 9.99, 7.0], [-0.0, 3.99, 7.17], [-2.0, 3.99, 9.13], [0.0, 2.0, 9.13], [0.0, 3.99, 11.14], [-1.99, 2.0, 11.31], [-2.0, 3.99, 13.4], [-0.0, 2.0, 13.4], [3.99, 7.99, 15.54], [5.99, 9.98, 15.65], [-0.0, 1.99, 17.66], [-1.99, 3.99, 17.67], [-1.99, 1.99, 19.7], [0.01, 4.0, 19.79], [0.04, 2.01, 21.77], [-2.07, 4.0, 21.94], [2.8, 12.29, 36.2], [4.39, 9.09, 33.22], [2.79, 12.27, 30.49], [4.35, 9.06, 27.88], [2.82, 12.46, 24.93], [-0.39, 2.71, 36.2], [-6.79, 7.49, 33.22], [-0.4, 2.68, 30.49], [-6.82, 7.52, 27.88], [-0.55, 2.74, 24.93], [1.2, 7.5, 36.2], [2.79, 4.29, 33.22], [1.2, 7.48, 30.49], [2.81, 4.25, 27.87], [1.21, 7.41, 24.92], [-1.99, 13.89, 36.2], [-0.4, 10.68, 33.22], [-2.0, 13.87, 30.49], [-0.35, 10.7, 27.87], [-1.99, 13.88, 24.83], [-3.59, 9.1, 36.2], [-2.0, 5.89, 33.22], [-3.6, 9.07, 30.49], [-1.97, 5.92, 27.91], [-3.48, 9.11, 24.93]], "relaxed_positions_A": [[-2.0, 5.99, 7.0], [-0.0, 7.99, 7.17], [-2.0, 7.99, 9.13], [0.0, 5.99, 9.13], [0.0, 7.99, 11.14], [-1.99, 5.99, 11.31], [-2.0, 7.99, 13.4], [0.0, 5.99, 13.4], [-3.99, 3.99, 15.54], [-2.0, 5.99, 15.65], [0.01, 6.0, 17.68], [-2.01, 8.0, 17.68], [-2.0, 5.99, 19.67], [-0.0, 7.99, 19.81], [-0.07, 5.93, 21.86], [-1.93, 7.92, 21.86], [-2.0, 9.99, 7.0], [-0.0, 11.98, 7.17], [-2.0, 11.98, 9.13], [0.0, 9.98, 9.13], [0.0, 11.98, 11.14], [-1.99, 9.98, 11.31], [-2.0, 11.98, 13.4], [0.0, 9.98, 13.4], [-3.99, 7.99, 15.54], [-2.0, 9.98, 15.65], [-0.01, 9.99, 17.7], [-2.01, 12.0, 17.73], [-2.0, 9.97, 19.75], [-0.01, 11.97, 19.89], [0.01, 9.93, 22.07], [-2.02, 11.89, 22.03], [1.99, 2.0, 7.0], [-4.0, 11.98, 7.17], [2.0, 3.99, 9.13], [-3.99, 9.98, 9.13], [-3.99, 11.98, 11.14], [-5.99, 9.98, 11.31], [2.0, 3.99, 13.4], [-3.99, 9.98, 13.4], [0.0, 0.0, 15.54], [2.0, 2.0, 15.65], [-3.99, 10.0, 17.69], [2.0, 4.0, 17.7], [-5.99, 9.98, 19.71], [3.98, 4.0, 19.89], [-4.05, 9.98, 21.79], [1.95, 3.98, 22.07], [1.99, 5.99, 7.0], [3.99, 7.99, 7.17], [2.0, 7.99, 9.13], [3.99, 5.99, 9.13], [4.0, 7.99, 11.14], [2.0, 5.99, 11.31], [2.0, 7.99, 13.4], [3.99, 5.99, 13.4], [0.0, 3.99, 15.54], [2.0, 5.99, 15.65], [4.01, 6.0, 17.73], [2.01, 7.99, 17.69], [1.99, 5.99, 19.75], [4.01, 8.0, 19.9], [3.91, 6.02, 22.04], [1.99, 8.05, 21.8], [1.99, 9.99, 7.0], [3.99, 11.98, 7.17], [2.0, 11.98, 9.13], [3.99, 9.98, 9.13], [-3.99, 3.99, 11.14], [2.0, 9.98, 11.31], [2.0, 11.98, 13.4], [3.99, 9.98, 13.4], [0.0, 7.99, 15.54], [2.0, 9.98, 15.65], [4.0, 9.98, 17.7], [1.99, 11.98, 17.69], [2.0, 9.98, 19.71], [-3.99, 3.99, 19.82], [3.98, 10.04, 22.08], [2.0, 11.92, 21.78], [1.99, 13.98, 7.0], [-4.0, 7.99, 7.17], [-5.99, 7.99, 9.13], [-3.99, 5.99, 9.13], [-3.99, 7.99, 11.14], [-5.99, 5.99, 11.31], [-5.99, 7.99, 13.4], [-3.99, 5.99, 13.4], [0.0, 11.98, 15.54], [2.0, 13.98, 15.65], [-4.0, 5.98, 17.68], [-6.0, 7.98, 17.7], [-5.98, 5.99, 19.76], [-3.99, 7.98, 19.82], [-3.93, 6.06, 21.89], [-5.94, 8.0, 22.07], [5.99, 5.99, 7.0], [-0.0, 15.97, 7.17], [5.99, 7.99, 9.13], [0.0, 13.98, 9.13], [-7.98, 7.99, 11.14], [-1.99, 13.98, 11.31], [5.99, 7.99, 13.4], [0.0, 13.98, 13.4], [3.99, 3.99, 15.54], [5.99, 5.99, 15.65], [-0.01, 13.97, 17.73], [6.0, 7.97, 17.73], [-2.0, 13.98, 19.88], [-7.98, 7.97, 19.89], [0.09, 13.95, 22.04], [6.02, 8.06, 22.05], [5.99, 9.99, 7.0], [-0.0, 3.99, 7.17], [-2.0, 3.99, 9.13], [0.0, 2.0, 9.13], [0.0, 3.99, 11.14], [-1.99, 2.0, 11.31], [-2.0, 3.99, 13.4], [0.0, 2.0, 13.4], [3.99, 7.99, 15.54], [5.99, 9.98, 15.65], [-0.0, 1.99, 17.69], [-1.99, 3.98, 17.68], [-1.99, 2.0, 19.76], [0.0, 4.0, 19.81], [0.07, 2.0, 21.79], [-2.06, 4.07, 21.89], [2.8, 12.32, 36.19], [4.39, 9.11, 33.21], [2.79, 12.3, 30.49], [4.26, 9.12, 27.84], [2.66, 12.87, 24.82], [-0.4, 2.73, 36.19], [-6.79, 7.52, 33.21], [-0.4, 2.71, 30.49], [-6.78, 7.64, 27.84], [-0.99, 2.57, 24.8], [1.2, 7.53, 36.19], [2.79, 4.32, 33.21], [1.19, 7.5, 30.49], [2.77, 4.18, 27.83], [1.35, 6.92, 24.79], [-1.99, 13.92, 36.19], [-0.4, 10.71, 33.21], [-2.0, 13.89, 30.49], [-0.27, 10.68, 27.83], [-2.0, 13.93, 24.86], [-3.59, 9.12, 36.19], [-2.0, 5.92, 33.21], [-3.6, 9.1, 30.49], [-2.0, 5.91, 27.87], [-3.04, 9.25, 24.8]], "largest_force_eV_per_A": 0.039}, "run_times": ["structure search with the learned potential PET-MAD and D3 (153 atoms): 160 s on 16 vCPUs (Intel Xeon).", "r²SCAN+rVV10 relaxation of a slab in our DFT code, 4 runs (25 to 153 atoms): 165 to 7,258 s each on 16 vCPUs (Intel Xeon).", "r²SCAN+rVV10 single point of a slab in our DFT code, 2 runs (153 atoms): 1,197 to 3,346 s each on 60 vCPUs (AMD EPYC, Intel Xeon).", "r²SCAN+rVV10 relaxation of a slab in our DFT code, 2 runs (128 atoms): 59 to 87 s each on 16 vCPUs (Intel Xeon).", "r²SCAN+rVV10 single point of a slab in our DFT code, 2 runs (128 atoms): 113 to 142 s each on 16 vCPUs (Intel Xeon).", "r²SCAN+rVV10 single point of a slab in our DFT code (25 atoms): 236 s on 16 vCPUs (Intel Xeon).", "a step, with no result as it stopped with an error, 4 runs: 5 to 8 s each on 16 vCPUs (Intel Xeon)."]}